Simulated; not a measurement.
{"formula": "Li4CoTiO6", "space_group": "C2", "property": "magnetic ground state among collinear orders", "method": {"name": "r²SCAN+U (U = 2.3 eV on Co and 1.4 eV on Ti)", "program": "dft", "known_error": "On oxides and halides with a U in our tests, it told rightly whether a magnet has a net moment or is an antiferromagnet in 158 of 184, missed measured ordered moments by 0.3 μB on average, and gave an order to 10 of 11 that really have none. Its competing phases and elements may have used any of our builds. Put on one zero, their energies agreed within 0.13 meV per atom in nine of ten, but about one magnetic run in fifty ended in another state."}, "notes": ["The moments are spins alone, and a site's is that within a sphere whose radius is about 0.4 of its atom's shortest bond.", "In our tests on oxides, the gap in r²SCAN with a U missed measured ones by 0.5 eV on average, and was about as often too wide as too narrow."], "caution": "Some of these results are doubtful; see the notes after them.", "structure": {"cell": {"a": 4.95, "b": 8.605, "c": 5.028, "beta": 109.2}, "sites": [["Li", "2a", 0, 0, 0], ["Li", "2a", 0, 0.3226, 0], ["Li", "2a", 0, 0.6828, 0], ["Li", "2b", 0, 0.1649, 0.5], ["Co", "2b", 0, 0.8324, 0.5], ["Ti", "2b", 0, 0.5001, 0.5], ["O", "4c", 0.2184, 0.6697, 0.7309], ["O", "4c", 0.2392, 0.8412, 0.276], ["O", "4c", 0.2544, 0.4836, 0.2744]], "relaxed_in": "r²SCAN+U (U = 2.3 eV on Co and 1.4 eV on Ti)", "starting_structure": "a calculated one from the Open Quantum Materials Database"}, "values": {"magnetic_order": "antiferromagnetic", "kind_of_order_is_decided_in_this_method": true, "net_moment_μB_per_formula_unit": 0.0, "site_moments_μB": {"Co": [1.03, -1.03]}, "list_of_orders": [{"order": "the ground state's order (spins opposed in 2/3 of the Co–Co pairs at 4.96 Å, none at 5.03 Å and none at 5.78 Å)", "energy_meV_per_magnetic_atom": -0.9}, {"order": "spins opposed in 2/3 of the Co–Co pairs at 4.96 Å, all at 5.03 Å and all at 5.78 Å", "energy_meV_per_magnetic_atom": -0.8}, {"order": "spins opposed in 2/3 of the Co–Co pairs at 4.96 Å, none at 5.03 Å and all at 5.78 Å", "energy_meV_per_magnetic_atom": -0.7}, {"order": "spins opposed in 2/3 of the Co–Co pairs at 4.96 Å, all at 5.03 Å and none at 5.78 Å", "energy_meV_per_magnetic_atom": -0.6}, {"order": "parallel spins", "energy_meV_per_magnetic_atom": 0}]}, "ground_state": {"method": "r²SCAN+U", "program": "dft", "energy_above_hull_meV_per_atom": 17}, "notes_on_the_results": {"notes": ["By their coarse meshes of k-points, the list's energies can be several meV off.", "The lowest orders that were compared lie within 1 meV per magnetic atom of each other, so in this method the crystal would order only below about 10 K, if at all, unless other pairs of spins couple more strongly.", "Spins are opposed in 2/3 of the Co–Co pairs at 4.96 Å and in none at 5.03 Å. The spins form alternating (010) layers, 4.3 Å apart.", "This is the lowest state found from 11 collinear starts. The list's distances and energies, per Co, are from rougher runs with fewer k-points, on the structure relaxed from parallel spins. With the full k-points, and relaxed only where that promised a gain, this state lies 0.9 meV per Co below parallel spins. Relaxing this order promised next to no gain, so its structure is the one to which the parallel start relaxed. The list leaves out further states, from −0.3 up.", "The electrons with a U may settle in several states, and this is the lowest that a search found in this cell. A run that starts from free atoms' orbitals, with high parallel spins, ends instead in a metal with moments of 2.4 μB. That lies 72 meV per atom above the lowest state that a search of the orbitals finds, with both on a starting guess that a learned potential had relaxed and DFT hadn't."]}}